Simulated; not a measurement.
{"formula": "CaFeSiO5", "space_group": "C2/c", "property": "altermagnetism and spin splitting", "method": {"name": "r²SCAN+U (U = 2.5 eV on Fe)", "program": "dft", "known_error": "Its classing of a given order agreed with a second analysis for all 137 antiferromagnets in our tests, so it is as sure as the calculated order and structure."}, "notes": ["The remaining notes are on the crystal's structure and ground state.", "In our tests on oxides, the gap in r²SCAN with a U missed measured ones by 0.5 eV on average, and was about as often too wide as too narrow.", "r²SCAN+U can choose the wrong magnetic order, or give one to a crystal that really has none."], "structure": {"cell": {"a": 6.459, "b": 8.826, "c": 6.814, "beta": 113.87}, "sites": [["Ca", "4e", 0, 0.3295, 0.25], ["Fe", "4a", 0, 0, 0], ["Si", "4e", 0, 0.6791, 0.25], ["O", "4e", 0, 0.0684, 0.25], ["O", "8f", 0.1029, 0.2177, 0.6134], ["O", "8f", 0.1872, 0.4392, 0.9142]], "relaxed_in": "r²SCAN+U (U = 2.5 eV on Fe)", "starting_structure": "a calculated one from the Alexandria database"}, "values": {"is_altermagnet": false, "largest_spin_moment_within_a_sphere_μB": 3.34, "best_other_order_less_best_altermagnet_meV_per_magnetic_atom": -17}, "ground_state": {"method": "r²SCAN+U", "program": "dft", "energy_above_hull_meV_per_atom": 82, "magnetic_order": "antiferromagnetic"}, "notes_on_the_results": {"notes": ["In the calculated order, spins are parallel out to 3.41 Å, and opposed in all of the Fe–Fe pairs at 5.47 Å and in all at 5.71 Å. The real crystal's pattern can be another.", "It isn't an altermagnet, since a translation takes one spin's atoms to the other's, which makes the two spins' bands the same at every k-point. Of the orders that were searched, the best altermagnet lies 17 meV per Fe higher. That compares the best order of each sort on the structure and k-points of the search's rougher runs, and so leaves out what each gains by relaxing."]}}